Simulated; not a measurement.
{"formula": "Zr2Co2Pt", "space_group": "P4/mbm", "property": "relaxed structure and formation energy", "method": {"name": "r²SCAN", "program": "dft", "known_error": "On magnetic metals in our tests, it missed measured formation enthalpies by 0.08 eV per atom and volumes by 2% on average. Its competing phases and elements may have used any of our builds. Put on one zero, their energies agreed within 0.13 meV per atom in nine of ten, but about one magnetic run in fifty ended in another state."}, "notes": ["A learned potential took the relaxation's first steps, and DFT finished it. No distortion of lower symmetry was looked for, except any that an order of spins or orbitals brings, so the crystal may be unstable against one.", "The values with spin–orbit coupling rest on a further run, with no atom moved and the spins started along c. All the others leave it out.", "The hull is built from a list of measured and predicted phases of these elements, in the same method. Most of those were relaxed by a learned potential and then loosely by DFT, which in a few left the potential's cell as it was.", "In our tests the cohesive energies of 22 transition metals missed by 0.4 eV per atom on average, and a compound carries its elements' errors in proportion.", "The states at the Fermi level are averaged over about 0.1 eV.", "The formation energy is relative to ω-Zr (lower in r²SCAN than its usual form), ferromagnetic fcc Co (lower in r²SCAN than its usual form) and fcc Pt.", "Our list of phases has no other structure of this formula, so none was compared.", "r²SCAN puts the magnetic metals Cr, Fe and Co too low in energy beside many of their compounds, so one that has been made can seem unstable, most of all where that element is among its competing phases. In our tests, the formation energies of CoSb, Co₂P, Zr₂Co, HfCo₂, FeGe, FeSi and Cr₃Si lay about 0.1 to 0.2 eV per atom above measured ones, but those of Pt's alloys with Cr or Fe (CrPt₃, FePt, FePt₃ and Fe₃Pt) lay about as far below.", "r²SCAN can give a metal moments that are too large, or that the real one lacks, and can choose the wrong order."], "values": {"formation_energy_eV_per_atom": -0.527, "energy_above_hull_meV_per_atom": 105, "cohesive_energy_eV_per_atom": 5.83, "band_gap_eV": 0.0, "states_at_fermi_level_per_eV_per_atom": 0.64, "unenhanced_sommerfeld_coefficient_mJ_per_K2_per_mol_of_atoms": 1.52, "density_g_per_cm3": 10.38, "volume_Å3_per_atom": 15.84, "magnetic_order": "ferromagnetic", "kind_of_order_is_decided_in_this_method": true, "net_moment_μB_per_formula_unit": 1.42, "formation_energy_with_spin_orbit_eV_per_atom": -0.523, "band_gap_with_spin_orbit_eV": 0.0, "states_at_fermi_level_with_spin_orbit_per_eV_per_atom": 0.64, "dimensions_of_bonding": 3, "is_polar": false, "nearest_neighbours_Å": {"Co–Co": 2.32, "Zr–Co": 2.56, "Co–Pt": 2.74}, "neighbours": {"Zr": "6 Co (2 at 2.56 and 4 at 2.70 Å), 4 Pt at 3.03 Å and 2 Zr at 3.36 Å", "Co": "1 Co at 2.32 Å, 6 Zr (2 at 2.56 and 4 at 2.70 Å) and 2 Pt at 2.74 Å", "Pt": "4 Co at 2.74 Å, 8 Zr at 3.03 Å and 2 Pt at 3.36 Å"}, "lowest_mixture_of_other_formulas": [{"formula": "ZrPt", "space_group": "Cmcm", "share_of_atoms": 0.4, "formation_energy_eV_per_atom": -1.207, "structure_is_from": "the Materials Project"}, {"formula": "Zr6Co23", "space_group": "Fm-3m", "share_of_atoms": 0.341, "formation_energy_eV_per_atom": -0.195, "structure_is_from": "the Materials Project"}, {"formula": "ZrCo", "space_group": "Pm-3m", "share_of_atoms": 0.259, "formation_energy_eV_per_atom": -0.318, "structure_is_from": "the Materials Project"}], "energy_above_that_mixture_meV_per_atom": 105}, "structure": {"cell": {"a": 6.87, "c": 3.357}, "sites": [["Zr", "4g", 0.1818, 0.6818, 0], ["Co", "4h", 0.3807, 0.8807, 0.5], ["Pt", "2b", 0, 0, 0.5]], "relaxed_in": "r²SCAN", "before_relaxation": {"source": "a calculated one from the Open Quantum Materials Database", "space_group": "P4/mbm", "cell": {"a": 6.764, "c": 3.479}, "sites": [["Zr", "4g", 0.1797, 0.6797, 0], ["Co", "4h", 0.3782, 0.8782, 0.5], ["Pt", "2b", 0, 0, 0.5]]}}, "run_times": {"relaxation_and_ground_state": ["The learned potential PET-OMat, first guess at the structure, which DFT may not use (10 atoms): 10 s on 4 vCPUs (Intel Xeon).", "r²SCAN single point, 7 runs (10 atoms): from 10 s (72 k-points, spin-polarised) to 77 s (256 k-points, spin-polarised, light settings) on 4 vCPUs, summing to 3.8 min.", "r²SCAN single point, 7 runs (spin-polarised): from 14 s (20 atoms, 128 k-points, light settings) to 36 s (20 atoms, 160 k-points, light settings) on 16 vCPUs (AMD EPYC), summing to 2.3 min.", "r²SCAN relaxation, 3 runs (10 atoms, spin-polarised): from 12 s (500 k-points, 4 steps) to 18 s (224 k-points, 8 steps) on 16 vCPUs (AMD EPYC), summing to 47 s.", "r²SCAN relaxation (10 atoms, 224 k-points, 10 steps): 41 s on 4 vCPUs (AMD EPYC).", "r²SCAN single point (20 atoms, 128 k-points, spin-polarised, light settings): 2.8 min on 16 vCPUs (AMD EPYC).", "r²SCAN relaxation, 2 runs (20 atoms, 160 k-points, spin-polarised, 10 steps): 4.2 to 4.7 min each on 16 vCPUs (AMD EPYC).", "r²SCAN single point with band energies (10 atoms, 500 k-points, bands at 158 k-points, spin-polarised): 18 s on 16 vCPUs (AMD EPYC).", "r²SCAN single point with density of states (10 atoms, 108 k-points, 864-point k-mesh for the density of states, spin-polarised): 13 s on 16 vCPUs (AMD EPYC).", "r²SCAN+SOC single point with density of states (10 atoms, 108 k-points, 864-point k-mesh for the density of states): 35 s on 16 vCPUs (AMD EPYC).", "Together these used 4.6 vCPU-hours."]}}